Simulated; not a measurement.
{"formula": "YCrC2", "space_group": "P6_3/mmc", "property": "magnetic moments under pressure", "method": {"name": "r²SCAN, from cells of slightly less and more volume with the shape and atoms relaxed, at 0 K", "program": "dft", "known_error": "In our tests of r²SCAN on three strongly magnetic metals, the net moment's fall with pressure was within 12% of the measured one in two of them, but three times too small in YFe₂, and in 29 crystals whose d ln m/d ln V was 1 or more, another meta-GGA found no magnetic order in half, and typically differed by a factor of two in the rest."}, "notes": ["The remaining notes are on the crystal's structure and ground state.", "r²SCAN puts the magnetic metals Cr, Fe and Co too low in energy beside many of their compounds, so one that has been made can seem unstable, most of all where that element is among its competing phases.", "r²SCAN can give a metal moments that are too large, or that the real one lacks, and can choose the wrong order."], "caution": "The crystal's structure or ground state is in some doubt; see the notes after the results.", "values": {"log_moment_slope_with_log_volume": 2.92, "hydrostatic_bulk_modulus_GPa": 153}, "structure": {"cell": {"a": 3.401, "c": 9.581}, "sites": [["Y", "2a", 0, 0, 0], ["Cr", "2c", "1/3", "2/3", 0.25], ["C", "4f", "1/3", "2/3", 0.6725]], "relaxed_in": "r²SCAN", "starting_structure": "a calculated one from the Open Quantum Materials Database"}, "ground_state": {"method": "r²SCAN", "program": "dft", "energy_above_hull_meV_per_atom": 46, "magnetic_order": "antiferromagnetic"}, "notes_on_the_results": {"notes": ["With 2% less and more volume (steps of 0.02 in ln V), and the shape and atoms relaxed, in the same magnetic order, the pressure changes by +3.22 and −2.90 GPa, which is a bulk modulus of 153 GPa. Each 1% of volume changes a by 0.42% and c by 0.17%.", "The integral of the spin density's size, which is 0.55 μB per atom, changes by −5.84% when squeezed and by +5.84% when stretched, so d ln m/d ln V is 2.92.", "The remaining notes are on the crystal's structure and ground state.", "In its magnetic order, a distortion shifts atoms by up to 0.02 Å, which is averaged out in the structure that is given."]}, "run_times": {"this_property": ["r²SCAN relaxation in a fixed cell, 6 runs (16 atoms, 480 k-points, spin-polarised): from 19 s (1 step) to 35 s (5 steps) on 16 vCPUs, summing to 2.5 min."]}}